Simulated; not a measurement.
{"reaction": "SiH2(NHtBu)2 + NH3 → SiH(NH2)(NHtBu)2 + H2", "what": "Exchange of H in bis(tert-butylamino)silane (BTBAS) with NH3, in the gas", "ligands": {"NHtBu": "tert-butylamido", "NH2": "amido"}, "about": "Each species is calculated as one uncharged molecule in vacuum, in its lowest form found, whatever its form in a real solid, liquid or vapour. Molecules are chosen to fill series, and some have never been made.", "series": ["Exchange of H in SiH2Z2 with NH3, in the gas", "Exchange of H in SiH2(NHtBu)2 with a co-reactant, in the gas"], "method": {"program": "The DFT code, in Gaussian basis sets, with all electrons and scalar relativity (X2C).", "structures": "Shapes, conformers and spins were searched with the learned potential OrbMol-v2. The lowest few of each spin were then relaxed in PBE0-D3(BJ), which also gave the harmonic vibrations. That used x2c-TZVPPall on C and H, and the energies' basis on other atoms.", "energies": "Single points on those structures, each with a search for lower electronic states, in x2c-TZVPPall (quadruple zeta from K on) with added diffuse functions, and with no counterpoise correction. Open shells are unrestricted, and so is a singlet where that lowers it. Each species has the spin that is lowest in ωB97M-V, which is the main method. ωB97M(2) is a double hybrid.", "CCSD(T)": "On restricted Hartree–Fock orbitals, in x2c-TZVPPall, plus MP2's change on going to x2c-QZVPPall with added diffuse functions. Hf to Hg instead have cc-pwCVTZ-PP and cc-pwCVQZ-PP, with core potentials. The valence is correlated, with any shells just under it, and the rest is frozen. It isn't extrapolated to a complete basis.", "thermal_terms": "An ideal gas at 1 bar, of rigid rotors with PBE0-D3(BJ)'s unscaled harmonic vibrations. The entropy of modes under about 100 cm⁻¹ is damped by Grimme's formula. Only one conformer counts, so entropies and free energies of floppy molecules are rough. All the methods share these terms, and the spin–orbit shift.", "charges_and_bond_orders": "Intrinsic charges and spin populations come from the DFT code's own form of intrinsic atomic orbitals, and bond orders are Wiberg–Mayer indices in similar orbitals.", "spin_orbit_coupling": "Only degenerate radicals' first-order lowering is counted, from their PBE0 orbitals, or for a free atom from the DFT code's built-in PBE atom."}, "check_against_measurements": "On 30 measured exchange enthalpies (nearly all the mean, per ligand, of replacing all of a centre's halides, methyls or hydrides with HF or water), ωB97M-V is off by a mean of 5 kJ/mol (11%), and passes the marks that were set beforehand. Its changes between like molecules are 19% off, and 58 of the 58 clear ones have the right sign. The other methods' mean errors are PBE0-D3(BJ) 15% on 32, r²SCAN-D4 10% on 32, ωB97M(2) 9.7%, CCSD(T) 7.6%. Cases that the two ωB97M functionals were probably fitted to don't count for those.", "check_of_the_search": "Of 139 random reactions that were searched again, with 2.5 times the effort and other random starts, 0 of 263 species and 2 of 32 saddles came out over 4 kJ/mol lower. The largest fall in a barrier was 41 kJ/mol (13%). The reaction enthalpies moved by a mean of 0.1 kJ/mol (0.04%). That leaves out 1 whose repeat hadn't ended.", "products_less_reactants": {"enthalpy_at_298_K_kJ_per_mol": {"ωB97M-V": -56.7, "PBE0-D3(BJ)": -51.2, "r²SCAN-D4": -58.7, "ωB97M(2)": -55.5, "CCSD(T)": -57.4}, "agreement": "The 5 values agree on its sign. They span 7 kJ/mol, or 13% of ωB97M-V's.", "its_parts_kJ_per_mol": {"ωB97M-V electronic energy": -44.2, "spin–orbit shift": 0.0, "PBE0-D3(BJ) zero-point energy": -15.1, "heating to 298 K": 2.5}, "PBE0-D3(BJ)_entropy_at_298_K_J_per_mol_K": -37, "ωB97M-V_Gibbs_energy_at_1_bar_kJ_per_mol": {"298 K": -46, "500 K": -39, "700 K": -34}, "D3(BJ)_dispersion's_part_of_PBE0's_value_kJ_per_mol": -6.1}, "barrier": {"path": "One step, in the reactant's spin, in which one molecule of the co-reactant binds to the centre, and passes a hydrogen to the leaving ligand's donor atom. No other mechanism was searched, and one may be faster. Any complex of the two reactants isn't calculated here. Where a Lewis acid meets a base such as NH3 or H2O, the barrier from their complex can be higher by 100 kJ/mol or more.", "search": "It's the lowest found in 48 tries with the learned potential OrbMol-v2, refined in PBE0-D3(BJ). Only the potential's own saddle, which lies close by, was followed downhill to both sides.", "check_against_measurements": "This kind of step is unchecked, as the check had no such case. A check on 9 measured activation energies (of β-hydride elimination from alkyls of B, Al and Ga, and of the decay of SiH4, Si2H6 and GeH4) missed its marks, as only 5 gave a saddle in PBE0. With ωB97M-V added for such saddles, 9 of the same cases give one, and ωB97M-V is off by a mean of 10 kJ/mol (6.3%), and most on Si2H6, whose saddle lies under its products. Its changes between like molecules are 83% off, and too few are clear for a verdict.", "from_the_separate_reactants_to_the_saddle_without_tunnelling": {"enthalpy_at_298_K_kJ_per_mol": {"ωB97M-V": 134.2, "PBE0-D3(BJ)": 120.3, "r²SCAN-D4": 119.8, "ωB97M(2)": 139.1, "CCSD(T)": 140.6}, "agreement": "The 5 values agree on its sign. They span 21 kJ/mol, or 15% of ωB97M-V's.", "its_parts_kJ_per_mol": {"ωB97M-V electronic energy": 142.2, "spin–orbit shift": 0.0, "PBE0-D3(BJ) zero-point energy": -2.8, "heating to 298 K": -5.3}, "PBE0-D3(BJ)_entropy_at_298_K_J_per_mol_K": -166, "ωB97M-V_Gibbs_energy_at_1_bar_kJ_per_mol": {"298 K": 184, "500 K": 218, "700 K": 251}, "D3(BJ)_dispersion's_part_of_PBE0's_value_kJ_per_mol": -10.1}, "saddle_in_PBE0-D3(BJ)": {"imaginary_wavenumber_cm⁻¹": 1329, "breaking": [{"bond": "N–H", "length_Å": 1.23, "order": 0.47}, {"bond": "Si–H", "length_Å": 1.912, "order": 0.26}], "forming": [{"bond": "H–H", "length_Å": 1.121, "order": 0.33}, {"bond": "Si–N", "length_Å": 1.866, "order": 0.55}], "moving_hydrogen's_intrinsic_charge_e": 0.25, "centre's_intrinsic_charge_e": 1.21, "atoms_Å": "Si 0.000 0.000 0.000; H 1.554 -0.891 0.667; H -1.227 0.552 -0.661; C -3.045 -0.961 1.199; C -1.993 -0.265 2.061; C -2.013 -0.874 3.457; C -2.315 1.225 2.159; N -0.654 -0.486 1.507; H -4.045 -0.817 1.613; H -3.039 -0.560 0.184; H -2.842 -2.033 1.148; H -1.276 -0.387 4.101; H -2.995 -0.753 3.918; H -1.785 -1.941 3.415; H -3.295 1.386 2.614; H -2.322 1.683 1.169; H -1.563 1.736 2.763; H 0.006 -0.836 2.180; C -0.061 3.370 -0.371; C 0.941 2.485 -1.109; C 2.290 3.191 -1.157; C 0.454 2.240 -2.536; N 1.140 1.210 -0.414; H -1.043 2.897 -0.341; H 0.267 3.539 0.657; H -0.167 4.338 -0.866; H 2.657 3.389 -0.147; H 3.028 2.577 -1.680; H 2.209 4.146 -1.680; H -0.501 1.713 -2.532; H 1.180 1.636 -3.085; H 0.317 3.184 -3.070; H 2.062 1.100 -0.027; N 0.293 -1.511 -1.055; H 1.183 -1.488 -0.207; H -0.392 -2.253 -0.986; H 0.562 -1.349 -2.017"}}, "rates": {"method": "Transition-state theory for this one path, with no tunnelling or recrossing, for a free precursor molecule in 100 Pa of the co-reactant. It's capped where the step or its reverse would outrun the collisions of hard spheres 5 Å across. Where the two bind by over about 90 kJ/mol, most of the precursor can be held as their complex, and reacts more slowly than this. It's the forward rate alone, in the high-pressure limit, so a small molecule at a reactor's pressure can be far slower, and a surface far faster. The rates aren't checked against measurements, and an error of 10 kJ/mol changes one 8-fold at 300 °C. The methods share their entropies, whose error can be tenfold too, and isn't in the spread.", "200 °C": {"log10_of_the_rate_per_s": {"ωB97M-V": -13.5, "PBE0-D3(BJ)": -12.0, "r²SCAN-D4": -11.9, "ωB97M(2)": -14.1, "CCSD(T)": -14.2}, "spread_across_methods_in_powers_of_ten": 2.3, "in_ωB97M-V": {"set_by": "the saddle", "ΔH_kJ_per_mol": 134, "log10_of_the_prefactor_of_exp(−ΔH/RT)_per_s": 1.3}}, "300 °C": {"log10_of_the_rate_per_s": {"ωB97M-V": -10.9, "PBE0-D3(BJ)": -9.6, "r²SCAN-D4": -9.6, "ωB97M(2)": -11.3, "CCSD(T)": -11.5}, "spread_across_methods_in_powers_of_ten": 1.9, "in_ωB97M-V": {"set_by": "the saddle", "ΔH_kJ_per_mol": 135, "log10_of_the_prefactor_of_exp(−ΔH/RT)_per_s": 1.4}}, "400 °C": {"log10_of_the_rate_per_s": {"ωB97M-V": -9.0, "PBE0-D3(BJ)": -7.9, "r²SCAN-D4": -7.9, "ωB97M(2)": -9.4, "CCSD(T)": -9.5}, "spread_across_methods_in_powers_of_ten": 1.6, "in_ωB97M-V": {"set_by": "the saddle", "ΔH_kJ_per_mol": 136, "log10_of_the_prefactor_of_exp(−ΔH/RT)_per_s": 1.5}}}, "species": [{"species": "SiH2(NHtBu)2", "name": "bis(tert-butylamino)silane (BTBAS)", "formula": "C8H22N2Si", "spin": "singlet", "starts_relaxed": {"by the learned potential": 32, "by DFT, until clearly higher": 2}, "in_PBE0-D3(BJ)": {"bonds_to_the_centre": [{"ligand": "H", "count": 2, "distances_Å": {"Si–H": 1.486}, "bond_order": 0.91, "relaxed_force_constant_N_per_m": 277, "ligand's_intrinsic_charge_e": -0.16}, {"ligand": "NHtBu", "count": 2, "distances_Å": {"Si–N": 1.719}, "bond_order": 0.87, "relaxed_force_constant_N_per_m": 406, "ligand's_intrinsic_charge_e": -0.35}], "angles_degrees": {"H–Si–H": [111], "H–Si–N": [102, 112, 113], "N–Si–N": [118]}, "centre's_charge_e": {"intrinsic": 1.02, "Bader": 2.96}, "dipole_moment_D": 1.22, "highest_filled_level_eV": -6.43, "orbital_gap_eV": 6.19, "zero_point_energy_kJ_per_mol": 774.4, "entropy_at_298_K_J_per_mol_K": 502, "strongest_harmonic_infrared_bands_[cm⁻¹,km/mol]": [[927, 238], [938, 153], [1271, 189], [2184, 141], [3126, 131]], "atoms_Å": "Si 0.000 0.000 0.000; H 0.107 -1.473 -0.159; H -1.051 0.551 -0.901; C -0.699 2.568 1.665; C -0.980 1.265 2.402; C -2.491 1.071 2.527; C -0.355 1.324 3.794; N -0.390 0.149 1.667; H -1.132 3.407 2.212; H 0.373 2.738 1.564; H -1.143 2.560 0.667; H -2.715 0.136 3.046; H -2.953 1.887 3.088; H -2.950 1.026 1.538; H -0.786 2.135 4.385; H 0.722 1.480 3.722; H -0.527 0.388 4.332; H -0.504 -0.728 2.154; C 3.082 1.693 1.004; C 2.790 0.685 -0.109; C 3.035 -0.725 0.413; C 3.710 0.954 -1.295; N 1.407 0.799 -0.563; H 2.889 2.712 0.659; H 2.442 1.496 1.866; H 4.124 1.637 1.327; H 2.395 -0.942 1.272; H 2.834 -1.466 -0.361; H 4.072 -0.831 0.736; H 3.537 1.956 -1.696; H 3.524 0.232 -2.092; H 4.759 0.889 -1.001; H 1.250 1.619 -1.127"}}, {"species": "NH3", "name": "ammonia", "formula": "H3N", "smiles": "N", "spin": "singlet"}, {"species": "SiH(NH2)(NHtBu)2", "name": "aminobis(tert-butylamino)silane", "formula": "C8H23N3Si", "spin": "singlet", "starts_relaxed": {"by the learned potential": 40, "by DFT, until clearly higher": 2}, "in_PBE0-D3(BJ)": {"bonds_to_the_centre": [{"ligand": "H", "count": 1, "distances_Å": {"Si–H": 1.487}, "bond_order": 0.85, "relaxed_force_constant_N_per_m": 274, "ligand's_intrinsic_charge_e": -0.19}, {"ligand": "NH2", "count": 1, "distances_Å": {"Si–N": 1.724}, "bond_order": 0.84, "relaxed_force_constant_N_per_m": 378, "ligand's_intrinsic_charge_e": -0.38}, {"ligand": "NHtBu", "count": 2, "distances_Å": {"Si–N": 1.716}, "bond_order": 0.86, "relaxed_force_constant_N_per_m": 409, "ligand's_intrinsic_charge_e": -0.36}], "angles_degrees": {"H–Si–N": [101, 109, 116], "N–Si–N": [102, 110, 120]}, "centre's_charge_e": {"intrinsic": 1.29, "Bader": 3.06}, "dipole_moment_D": 0.54, "highest_filled_level_eV": -6.3, "orbital_gap_eV": 6.04, "zero_point_energy_kJ_per_mol": 823.6, "entropy_at_298_K_J_per_mol_K": 527, "strongest_harmonic_infrared_bands_[cm⁻¹,km/mol]": [[872, 185], [943, 146], [1273, 200], [1407, 146], [2195, 150]], "atoms_Å": "Si 0.000 0.000 0.000; H 1.152 0.899 -0.274; N 0.373 -1.537 0.685; H 0.825 -2.224 0.104; H 0.720 -1.585 1.629; C -2.886 2.117 0.619; C -1.532 2.044 1.326; C -0.582 3.050 0.690; C -1.711 2.385 2.803; N -0.967 0.702 1.231; H -2.771 1.881 -0.441; H -3.327 3.113 0.706; H -3.586 1.399 1.054; H -0.458 2.858 -0.378; H 0.402 3.008 1.160; H -0.980 4.060 0.804; H -2.375 1.663 3.285; H -0.749 2.358 3.317; H -2.148 3.378 2.927; H -1.505 0.031 1.761; C -2.443 -0.278 -3.196; C -1.698 -1.054 -2.114; C -2.670 -1.432 -1.004; C -1.105 -2.327 -2.720; N -0.636 -0.207 -1.579; H -3.239 -0.882 -3.637; H -1.761 0.015 -4.000; H -2.884 0.629 -2.779; H -3.456 -2.076 -1.401; H -3.137 -0.543 -0.578; H -2.158 -1.972 -0.205; H -1.880 -2.955 -3.165; H -0.593 -2.909 -1.952; H -0.380 -2.079 -3.499; H -0.090 0.229 -2.306"}}, {"species": "H2", "name": "hydrogen", "formula": "H2", "smiles": "[H][H]", "spin": "singlet"}], "run_times": ["search over shapes, conformers and spins, with the learned potential OrbMol-v2, 4 runs (2 to 35 atoms): 10 to 183 s each on 4 vCPUs (AMD EPYC).", "PBE0-D3(BJ) relaxations and vibrations, in the DFT code, 2 runs (33 to 35 atoms): 94 to 146 s each on 16 vCPUs (AMD EPYC).", "single points in four functionals, with PBE0's charges and bond orders, in the DFT code, 3 runs (33 to 37 atoms): 84 to 126 s each on 16 vCPUs (AMD EPYC).", "PBE0-D3(BJ) relaxations and vibrations, in the DFT code, 2 runs (2 to 4 atoms): 3 to 7 s each on 4 vCPUs (AMD EPYC).", "single points in four functionals, with PBE0's charges and bond orders, in the DFT code, 2 runs (2 to 4 atoms): 10 to 15 s each on 4 vCPUs (AMD EPYC).", "CCSD(T) in a triple-zeta basis, and MP2 in a quadruple-zeta one, in the DFT code, 2 runs (33 to 35 atoms): 48 to 65 s each on one H200.", "CCSD(T) in a triple-zeta basis, and MP2 in a quadruple-zeta one, in the DFT code, 2 runs (2 to 4 atoms): 3 s each on 4 vCPUs (AMD EPYC).", "search for the saddle point, with the learned potential OrbMol-v2 (37 atoms): 1,079 s on 4 vCPUs (AMD EPYC).", "PBE0-D3(BJ) saddle search and vibrations, in the DFT code (37 atoms): 117 s on 16 vCPUs (AMD EPYC).", "CCSD(T) in a triple-zeta basis, and MP2 in a quadruple-zeta one, in the DFT code (37 atoms): 55 s on one H100."]}